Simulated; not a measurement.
{"formula": "RbSmO2", "space_group": "R-3m", "property": "point defect", "of": {"defect": "Cl on O's site"}, "method": {"name": "r²SCAN supercell at one k-point, searched from several starting structures in PBEsol, relaxed in VASP, given its energies by single points in our DFT code, corrected for its size, and set against HSE06's band edges", "program": "VASP 6.6.1 for the supercells' structures, with our DFT code for their energies, our DFT code for the band edges and the permittivity, and pydefect 0.10.1 for the correction", "known_error": "Twenty donors' levels were 0.15 eV from measured ones on average, but the seven deeper than 0.1 eV were 0.4 off and the worst 1.4; formation energies were 0.5 eV off for Schottky and Frenkel pairs, nearly all in halides, and a like calculation of neutral oxygen vacancies was 0.8 eV off. All those tests but the oxygen vacancies' had VASP's energies for the supercells, and not our DFT code's. The cells weren't relaxed again in our DFT code, which would usually change the energies only slightly."}, "notes": ["Charges from +1 to −1 were calculated, in a supercell of 48 atoms whose images lie 9.9 Å apart. There, at one mean-value k-point, away from Γ, VASP relaxed nine defect structures with PBEsol, and then, with r²SCAN, the best at each charge that the defect held. A relaxation stops, often at its first step in the second functional, once it is predicted to gain under 4 meV more in the first or 8 meV in the second, and that gain is counted. One that runs out of steps may have up to 50 meV left. The size correction (after Kumagai and Oba) uses a static permittivity of 10.3 to 19.0 by axis.", "Aligned by the mean electrostatic potential, HSE06's valence-band top lies 0.72 eV below r²SCAN's, and its conduction-band bottom 0.28 eV above r²SCAN's, whose gap is 3.93 eV with the supercell's settings. The 4f electrons of Sm are held in the core, so any band edge, level or trapping that they would bring is left out. Unless it is said below, a deep level stays put while those edges move, so its depth changes by that edge's shift.", "The competing phases have Sm only as trivalent, so a real phase with another valence could raise the defect's least cost.", "The remaining notes are on the crystal's structure and ground state.", "Sm is calculated as trivalent, with its 4f electrons held in the core, so their moment and levels are left out. Its PAW file is pslibrary's, regenerated with an added f projector that was set by agreement with VASP.", "Sm's empty 4f level may really lie below the conduction band, and narrow the gap.", "The gap in r²SCAN is usually too narrow, unless a real 4f level lies inside it."], "caution": "Some of these results are doubtful; see the notes after them.", "structure": {"cell": {"a": 3.582, "c": 19.619}, "sites": [["Rb", "3a", 0, 0, 0], ["Sm", "3b", 0, 0, 0.5], ["O", "6c", 0, 0, 0.2267]], "relaxed_in": "r²SCAN", "starting_structure": "a measured one from the Crystallography Open Database"}, "values": {"host_band_gap_eV": 4.93, "stable_charges": [1, 0], "further_charges_may_be_stable": true, "transition_levels": [{"charges": "+1/0", "above_valence_band_eV": 4.9, "below_conduction_band_eV": 0.03, "kind": "shallow donor"}], "formation_energy_with_fermi_level_at_valence_band_top_eV": {"+1": -1.28, "0": 3.61}, "formation_energy_with_fermi_level_in_mid_gap_eV": 1.18, "growth_for_these_energies": {"favours_the_defect": "most", "chemical_potentials_from_elements_at_0_K_eV": {"Cl": -4.45, "O": -4.25}, "in_equilibrium_with": ["elemental Rb", "solid Sm₂O₃ from the Materials Project", "solid RbCl from the Materials Project"]}}, "ground_state": {"method": "r²SCAN", "program": "our DFT code", "energy_above_hull_meV_per_atom": 0, "magnetic_order_without_4f_moments": "none"}, "notes_on_the_results": {"notes": ["The formation energies and levels are from single points in our DFT code with r²SCAN, at the same k-point, on the structures that VASP relaxed: the perfect cell's and the defect's at a charge of +1. The elements' energies are our DFT code's too, as the chemical potentials are. The structures, the spins, the orbitals that decide which states count and the band masses are VASP's. So are r²SCAN's own gap and band edges above. Our DFT code holds the 4f electrons of Sm in the core too, with an f projector that was set by agreement with VASP.", "The level (+1/0) is shallow: no deeper state of its electron was found by a search that began in PBEsol, and a hydrogen-like model with a calculated band mass of 0.59 free-electron masses binds it by roughly 0.034 eV.", "At a charge of +1, it has 3 Sm at 2.81 Å, 3 Rb at 2.97 Å and 3 O at 3.39 Å, where O had 3 Sm at 2.38 Å, 3 Rb at 2.94 Å and 3 O at 3.13 Å, and lies 0.4 Å off the site.", "At a charge of −1 the extra electrons spread widely from each of the search's usual starting structures that settled in PBEsol, whose conduction band lies too low. So three distorted starting structures were relaxed again at a k-point where that band lies 0.27 eV higher. None gave a settled structure with those electrons localised in the gap. A DX centre isn't ruled out.", "Cl₂ and O₂ are taken as no richer than at 1000 K and 1 bar, and all else is at 0 K. With the Fermi level less than 1.28 eV above the valence-band top its energy is below zero, so it would form until it had pushed the Fermi level back. The supercell's shape and volume were held, and the strain around this Cl reaches its images, so the formation energies may be too high or too low.", "Only the nearest neighbours are listed, so longer bonds may be left out. HSE06 often makes so wide a gap too narrow, by a few tenths of an eV or, in the widest, by over 2 eV, so levels may lie further from one edge or both than is given, and one just inside the true gap may be missed. The edges' error also passes into the formation energies of charged states, and of those with a shallow or localised carrier.", "Another form of this crystal is 1 meV per atom lower, so this one may be unstable to a distortion that this supercell can't hold."]}, "run_times": {"this_property": ["Our DFT code, r²SCAN single point (4 atoms, 196 k-points): 5 s on 4 vCPUs (Intel Xeon).", "Our DFT code, HSE06 single point with band energies (4 atoms, 81 k-points, bands at 3 k-points): 22 s on 16 vCPUs (Intel Xeon).", "Our DFT code, r²SCAN single point with band energies (4 atoms, 256 k-points, bands at 4 k-points): 4 s on 4 vCPUs (Intel Xeon).", "Our DFT code, r²SCAN DFPT Γ-point phonons, permittivity and Born charges with their ground state (4 atoms, 196 k-points, 256-point k-mesh for the field's response in a reduced basis, 672-point k-mesh for the sum of the electric susceptibility): 3.6 min on 4 vCPUs (Intel Xeon).", "pydefect, finite-size charge corrections, 9 runs: 2 s each on 4 vCPUs (Intel Xeon), summing to 18 s.", "Our DFT code, r²SCAN single point, 2 runs (48 atoms, 1 k-point): 12 s (charged cell) and 12 s on 16 vCPUs (Intel Xeon).", "Its runs, timed or not, include those on the perfect crystal, and any on an element, but not those behind its hull of competing phases."]}}